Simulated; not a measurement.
{"formula": "Co2Ta9Se6", "space_group": "P-62m", "property": "relaxed structure and formation energy", "method": {"name": "r²SCAN", "program": "dft", "known_error": "On magnetic metals in our tests, it missed measured formation enthalpies by 0.08 eV per atom and volumes by 2% on average. Its competing phases and elements may have used any of our builds. Put on one zero, their energies agreed within 0.13 meV per atom in nine of ten, but about one magnetic run in fifty ended in another state."}, "notes": ["A learned potential took the relaxation's first steps, and DFT finished it. No distortion of lower symmetry was looked for, except any that an order of spins or orbitals brings, so the crystal may be unstable against one.", "The values with spin–orbit coupling rest on a further run, with no atom moved and the spins started along c. All the others leave it out.", "The hull is built from a list of measured and predicted phases of these elements, in the same method. Most of those were relaxed by a learned potential and then loosely by DFT, which in a few left the potential's cell as it was.", "In our tests the cohesive energies of 22 transition metals missed by 0.4 eV per atom on average, and a compound carries its elements' errors in proportion.", "The states at the Fermi level are averaged over about 0.1 eV.", "A label such as Ta1 counts that element's sites, in the structure's order.", "Our list of phases has no other structure of this formula, so none was compared.", "r²SCAN can give a metal moments that are too large, or that the real one lacks, and can choose the wrong order."], "structure": {"cell": {"a": 10.431, "c": 3.433}, "sites": [["Co", "2c", "1/3", "2/3", 0], ["Ta", "3f", 0.456, 0, 0], ["Ta", "6k", 0.2054, 0.732, 0.5], ["Se", "3f", 0.7105, 0, 0], ["Se", "3g", 0.2643, 0, 0.5]], "relaxed_in": "r²SCAN", "before_relaxation": {"source": "a guess, made by putting other elements into another crystal's structure, and relaxing or resizing it with learned potentials", "space_group": "P-62m", "cell": {"a": 10.437, "c": 3.425}, "sites": [["Co", "2c", "1/3", "2/3", 0], ["Ta", "3f", 0.4574, 0, 0], ["Ta", "6k", 0.2051, 0.7316, 0.5], ["Se", "3f", 0.7122, 0, 0], ["Se", "3g", 0.2662, 0, 0.5]]}}, "values": {"formation_energy_eV_per_atom": -0.583, "energy_above_hull_meV_per_atom": 16, "cohesive_energy_eV_per_atom": 6.24, "band_gap_eV": 0.0, "states_at_fermi_level_per_eV_per_atom": 0.42, "unenhanced_sommerfeld_coefficient_mJ_per_K2_per_mol_of_atoms": 0.99, "density_g_per_cm3": 11.4, "volume_Å3_per_atom": 19.03, "magnetic_order": "antiferromagnetic", "kind_of_order_is_decided_in_this_method": true, "net_moment_μB_per_formula_unit": 0.0, "formation_energy_with_spin_orbit_eV_per_atom": -0.586, "band_gap_with_spin_orbit_eV": 0.0, "states_at_fermi_level_with_spin_orbit_per_eV_per_atom": 0.41, "dimensions_of_bonding": 3, "is_polar": false, "nearest_neighbours_Å": {"Co–Ta": 2.47, "Ta–Se": 2.54}, "neighbours": {"Co": "9 Ta (6 at 2.47 and 3 at 3.05 Å)", "Ta1": "3 Se (2 at 2.64 and 1 at 2.65 Å), 2 Co at 3.05 Å and 10 Ta (4 at 3.11, 4 at 3.21 and 2 at 3.43 Å)", "Ta2": "2 Co at 2.47 Å, 3 Se (1 at 2.54 and 2 at 2.67 Å) and 8 Ta at 3.08 to 3.43 Å", "Se1": "5 Ta (1 at 2.65 and 4 at 2.67 Å)", "Se2": "4 Ta (2 at 2.54 and 2 at 2.64 Å)"}, "shortest_distances_of_other_pairs_Å": {"Co–Co": 3.43}, "lowest_mixture_of_other_formulas": [{"formula": "CoTa8Se8", "space_group": "Pnma", "share_of_atoms": 0.667, "formation_energy_eV_per_atom": -0.743, "structure_is_from": "the Materials Project"}, {"formula": "Ta2Co", "space_group": "I4/mcm", "share_of_atoms": 0.235, "formation_energy_eV_per_atom": -0.18, "structure_is_from": "the Materials Project"}, {"formula": "Ta3Se2", "space_group": "Aem2", "share_of_atoms": 0.098, "formation_energy_eV_per_atom": -0.63, "structure_is_by_analogy": true}], "energy_above_that_mixture_meV_per_atom": 16}, "notes_on_the_results": {"notes": ["Through its 3 Se, Ta1 shares corners with 10 Ta (Ta–Se–Ta 71 to 81°). Through its 3 Se, Ta2 shares an edge with 1 Ta, and corners with 9 Ta (Ta–Se–Ta 71 to 144°). That count leaves out Co.", "The formation energy is relative to ferromagnetic fcc Co (lower in r²SCAN than its usual form), bcc Ta and trigonal Se.", "The relaxed crystal is itself among the listed phases, one built by analogy with a form of Co₂Ta₉S₆."]}, "run_times": {"relaxation_and_ground_state": ["The learned potential PET-OMat, first guess at the structure, which DFT may not use (17 atoms): 9 s on 4 vCPUs (AMD EPYC).", "r²SCAN single point, 2 runs (17 atoms): 25 s (192 k-points, light settings) and 45 s (63 k-points, spin-polarised) on 4 vCPUs.", "r²SCAN single point, 18 runs (spin-polarised): from 17 s (17 atoms, 192 k-points, light settings) to 3.5 min (34 atoms, 324 k-points) on 16 vCPUs, summing to 24 min.", "r²SCAN relaxation, 8 runs (spin-polarised): from 50 s (17 atoms, 176 k-points, 6 steps) to 2.7 min (17 atoms, 350 k-points, 6 steps) on 16 vCPUs, summing to 13 min.", "r²SCAN single point, 3 runs (spin-polarised, light settings): from 3.4 min (17 atoms, 192 k-points) to 6.2 min (68 atoms, 48 k-points) on 16 vCPUs (AMD EPYC), summing to 15 min.", "r²SCAN single point with band energies (34 atoms, 324 k-points, bands at 68 k-points, spin-polarised): 4.0 min on 16 vCPUs (AMD EPYC).", "r²SCAN single point with density of states (34 atoms, 45 k-points, 360-point k-mesh for the density of states, spin-polarised): 61 s on 16 vCPUs (AMD EPYC).", "r²SCAN+SOC single point with density of states (34 atoms, 45 k-points, 360-point k-mesh for the density of states): 3.5 min on 16 vCPUs (Intel Xeon).", "Together these used 16 vCPU-hours."]}}